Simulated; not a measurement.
{"formula": "LiBaLuS3", "space_group": "Cmcm", "property": "spin–orbit splittings at the band edges", "method": {"name": "r²SCAN with spin–orbit coupling", "program": "dft", "known_error": "In our tests on 11 semiconductors with no atom heavier than tellurium, r²SCAN's split-off energies were typically 5% under the measured ones (in Carrier and Wei, arXiv:cond-mat/0403409), while its gaps are usually too narrow, and its spin splittings have had only one test against measurement (Sakano et al., arXiv:1205.3005)."}, "notes": ["The bands, and so the gap, were made self-consistent with spin–orbit coupling, with no atom moved.", "The crystal has an inversion, which with time reversal keeps every level twofold, so no band's spins are split.", "Coordinates of k are in the reciprocal axes of the conventional cell.", "The remaining notes are on the crystal's structure and ground state.", "The gap in r²SCAN is typically 20 to 30% too narrow, by our tests."], "caution": "Some of these results are doubtful; see the notes after them.", "values": {"r²SCAN_gap_without_the_coupling_eV": 2.16, "r²SCAN_gap_with_the_coupling_eV": 2.13, "valence_top_at": "Γ", "conduction_bottom_at": "zone-boundary point k = (0, 1, 0)", "valence_spin_splitting_meV": 0, "valence_spin_splitting_coefficient_α_eV_Å": 0, "conduction_spin_splitting_meV": 0, "conduction_spin_splitting_coefficient_α_eV_Å": 0}, "structure": {"cell": {"a": 4.035, "b": 13.478, "c": 10.101}, "sites": [["Li", "4c", 0, 0.47, 0.25], ["Ba", "4c", 0, 0.7442, 0.25], ["Lu", "4a", 0, 0, 0], ["S", "4c", 0, 0.064, 0.25], ["S", "8f", 0, 0.3713, 0.057]], "relaxed_in": "r²SCAN", "starting_structure": "a calculated one from the Open Quantum Materials Database"}, "ground_state": {"method": "r²SCAN", "program": "dft", "energy_above_hull_meV_per_atom": 0, "magnetic_order": "none"}, "notes_on_the_results": {"notes": ["Without the coupling, the valence edge at Γ has three levels within 150 meV. With it, the second pair of levels there lies 72 meV lower than the first, and the third 208 meV lower. The closest fit to one threefold level has a split-off energy of 128 meV. That doesn't count as a value, since without the coupling another level lies only 133 meV beyond them, and may be among those pairs.", "Without the coupling, the conduction edge isn't a threefold level that lies clear of the other bands, so it gets no split-off energy."]}, "run_times": {"this_property": ["r²SCAN+SOC single point with band energies (12 atoms, 48 k-points, with a search for the band edges over many further k-points): 15 s on 16 vCPUs (AMD EPYC)."]}}